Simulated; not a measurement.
{"formula": "La3Ni2Sn2", "space_group": "Immm", "property": "orbital make-up of the electronic states", "method": {"name": "r²SCAN, with Löwdin's projections of the states", "program": "our DFT code", "known_error": "In our tests on 61 crystals, our DFT code and VASP agreed within 0.05 eV on a centre and 1 point on a share nine times in ten, but another choice of orbitals often changes a share by 10 to 60% of itself, and typically moves a centre by 0.1 eV, or by 0.3 for an early metal's d and 0.7 for a metal's p."}, "notes": ["Our DFT code projects the states on free atoms' orbitals, made orthogonal by Löwdin's method, and our own script averages over energy, so counts and shares are approximate.", "A shell's centre is the mean energy of the middle 80% of its filled states, over all its element's atoms, and its marks are the means around their 10% and 90% points. Its count includes its share of the bonds, so a formally empty shell has one too.", "Energies are from the Fermi level, and states are counted down to −12 eV, or −17 for La 5d, Sn 5s and Sn 5p. A shell may have gaps between its marks, so its centre is a mean and needn't be a level. Weight in a distant band can pull a mark far out, and the centre too.", "Densities of states are of both spins, and are converged to about 5%, except beside narrow peaks and in dips. Those at the Fermi level are averaged over about 0.1 eV, so beside a steep edge they take in its tail.", "The rest of the states lies in shells that aren't named, such as most elements' outer s, or in no orbital, as between the atoms. Most metals' empty p shells aren't projected on, so their neighbours' counts and shares take in part of that weight.", "The d shell of La is wide enough to take in part of the neighbours' states, so its weight in the filled states and at the Fermi level can be too high.", "The f shell of La is empty in the free atom, so its count is mixed in from other states, and its weight in the filled states and at the Fermi level depends much on the projection.", "These states are calculated without spin–orbit coupling, which would split Sn 5p."], "values": {"filled_shells": {"La 5d": {"electrons_per_atom": 2.1, "centre_eV": -1.81, "lower_mark_eV": -5.4, "upper_mark_eV": -0.3}, "La 4f": {"electrons_per_atom": 0.2, "centre_eV": -1.26, "lower_mark_eV": -3.3, "upper_mark_eV": -0.2}, "Ni 3d": {"electrons_per_atom": 8.9, "centre_eV": -1.63, "lower_mark_eV": -2.4, "upper_mark_eV": -0.6}, "Sn 5s": {"electrons_per_atom": 1.3, "centre_eV": -7.31, "lower_mark_eV": -7.7, "upper_mark_eV": -5.3}, "Sn 5p": {"electrons_per_atom": 3.0, "centre_eV": -1.88, "lower_mark_eV": -3.4, "upper_mark_eV": -0.4}}, "states_at_the_fermi_level_per_eV_per_atom": 0.76, "mean_states_per_eV_per_atom_in_ranges_from_the_fermi_level": {"−1.5 to 0 eV": 1.3, "−0.3 to 0 eV": 0.81, "0 to 0.3 eV": 0.72, "0 to 1.5 eV": 0.83}, "shares_at_the_fermi_level_percent": {"La 5d": 36, "Ni 3d": 29, "Sn 5p": 21, "La 4f": 4, "Sn 5s": 1, "the rest": 10}, "states_at_the_fermi_level_per_eV_per_atom_of_its_element": {"La 5d": 0.63, "La 4f": 0.065, "Ni 3d": 0.77, "Sn 5s": 0.015, "Sn 5p": 0.56}}, "structure": {"cell": {"a": 4.517, "b": 4.571, "c": 18.201}, "sites": [["La", "2a", 0, 0, 0], ["La", "4j", 0.5, 0, 0.3284], ["Ni", "4i", 0, 0, 0.4355], ["Sn", "4j", 0.5, 0, 0.138]], "relaxed_in": "r²SCAN", "starting_structure": "a calculated one from the Alexandria database"}, "ground_state": {"method": "r²SCAN", "program": "our DFT code", "energy_above_hull_meV_per_atom": 91, "magnetic_order": "none"}, "notes_on_the_results": {"notes": ["Within 1.5 eV of the Fermi level the density of states, per eV and atom and averaged over about 0.1 eV, is highest (2.27) at −1.35 eV. It stays above half of that from −2.43 to −0.98 eV, which reaches beyond those 1.5 eV. Within 1.5 eV of the Fermi level it is lowest (0.65) at the upper end of that range."]}, "run_times": {"this_property": ["Our DFT code, r²SCAN single point with density of states (7 atoms, 8×8×8 k-mesh, 15×15×15 k-mesh for the density of states): 48 s on 16 vCPUs (AMD EPYC)."]}}